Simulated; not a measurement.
{"formula": "La2GeWO8", "space_group": "I-4", "property": "refractive index and optical absorption", "method": {"name": "r²SCAN by independent particles, moved to HSE06's gap, without excitons, local fields, phonons or spin–orbit coupling", "program": "dft", "known_error": "In our tests on 54 crystals with direct gaps over 1.2 eV, it missed the refractive index measured below the gap by 3% on average, while Abbe numbers were about a quarter too high, and absorption near the edge was often only half the measured."}, "notes": ["If p, d or f levels of W form a band edge, spin–orbit coupling mixes them, which can brighten a weak or forbidden transition, though not one that parity forbids, and can shrink the spread between polarisations. r²SCAN misplaces the f levels of La, so the transitions from or to them are unreliable.", "The onsets share the error of HSE06's gap. In our tests on 35 oxides of early transition metals to which it gave over 4 eV, HSE06's gap was always wider than the measured one, mostly an edge of absorption, by 1.0 eV on average.", "Coordinates of k are in the reciprocal axes of the conventional cell.", "The remaining notes are on the crystal's structure and ground state.", "In a wide-gap oxide of Ti, V, Nb, Ta, Mo or W, the gap in r²SCAN is typically 0 to 15% below the measured edge of absorption, by our tests."], "structure": {"cell": {"a": 5.301, "c": 11.676}, "sites": [["La", "2a", 0, 0, 0], ["La", "2c", 0, 0.5, 0.25], ["Ge", "2b", 0, 0, 0.5], ["W", "2d", 0, 0.5, 0.75], ["O", "8g", 0.1419, 0.2506, 0.8301], ["O", "8g", 0.153, 0.7652, 0.4156]], "relaxed_in": "r²SCAN", "starting_structure": "a guess, made by putting other elements into another crystal's structure, and relaxing or resizing it with learned potentials"}, "values": {"refractive_index_at_long_wavelengths": 2.0, "electronic_permittivity": 4.02, "refractive_index_at_589_nm": 2.04, "refractive_index_at_589_nm_by_polarisation": {"across c": 2.06, "along c": 2.01}, "birefringence_at_long_wavelengths": 0.042, "birefringence_at_589_nm": 0.046, "abbe_number": 37, "onset_of_direct_absorption_at_1_per_μm_eV": 4.81, "onset_above_band_gap_eV": 0.17, "onset_of_direct_absorption_at_10_per_μm_eV": 4.93, "direct_absorption_at_589_nm_per_μm": 0, "efficiency_of_an_ideal_solar_cell_0.5_μm_thick_by_direct_absorption_percent": 0.0}, "ground_state": {"method": "r²SCAN", "program": "dft", "energy_above_hull_meV_per_atom": 0, "magnetic_order": "none"}, "notes_on_the_results": {"notes": ["Every transition is moved up by 1.12 eV, which makes the least direct gap 4.81 eV, as in HSE06. The band gap in HSE06 is 4.64 eV, and without phonons nothing is absorbed between the two.", "The transition across r²SCAN's least direct gap, at the zone-boundary point k = (0.5, 0.5, 0), is weak: its Kane energy 2|p|²/m is 0.18 eV, as a mean over polarisations (0.27 across c and 0.00 along c). The first transition at that point whose mean Kane energy is 1 eV or more lies 1.91 eV higher.", "Some polarisation reaches 1 per μm at 4.81 eV, and at 5.08 eV all of them do, a spread of 0.27 eV. By axis, it is first reached at 4.81 eV across c and 5.08 eV along c.", "Up to 12 eV, the mean ε₂, smoothed, has 5 peaks, of which the lowest in energy and the most prominent are 0.74 at 5.0 eV, 5.2 at 7.0 eV, 4.5 at 8.5 eV and 6.0 at 10.3 eV."]}, "run_times": {"this_property": ["HSE06 single point with band energies (12 atoms, 32 k-points, bands at 4 k-points): 20 s on 16 vCPUs (AMD EPYC).", "r²SCAN single point with independent-particle optics, 2 runs (12 atoms, 128 k-points): 19 s (1 k-point for the optics, 51 empty bands) and 2.7 min (65 empty bands) on 4 vCPUs (AMD EPYC).", "Together these used 18 vCPU-minutes."]}}